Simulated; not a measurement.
{"formula": "RbCrP2O5S2", "space_group": "C2", "property": "Bader charges", "method": {"name": "r²SCAN, with Bader's analysis of the density", "program": "our DFT code", "known_error": "In our tests on over 100 crystals, our DFT code's and VASP's mean charges of an element differed by 0.01 e in the median, and by about 0.3 e at most, in perchlorates, where our DFT code's match a calculation with all the electrons."}, "notes": ["Sites are numbered by element in the order of the structure's list, and are given only where an element's atoms differ by 0.05 e or more.", "A Bader charge is not an oxidation state: in a salt it's usually smaller, and in an alloy it also counts how the atoms share the space.", "Our own script averages the atoms' charges, and gives any maximum of the density on a bond between two like atoms of a non-metal or metalloid to those atoms.", "The remaining notes are on the crystal's structure and ground state.", "r²SCAN can choose the wrong magnetic order, or give one to a crystal that really has none."], "caution": "The crystal's structure or ground state is in some doubt; see the notes after the results.", "structure": {"cell": {"a": 7.35, "b": 8.738, "c": 6.606, "beta": 97.34}, "sites": [["Rb", "2a", 0, 0, 0], ["Cr", "2b", 0, 0.6317, 0.5], ["P", "4c", 0.1988, 0.3065, 0.5666], ["O", "2b", 0, 0.2294, 0.5], ["O", "4c", 0.1654, 0.4696, 0.6317], ["O", "4c", 0.1873, 0.7885, 0.6093], ["S", "4c", 0.1709, 0.6741, 0.2115]], "relaxed_in": "r²SCAN", "starting_structure": "a calculated one from the Open Quantum Materials Database"}, "values": {"mean_charges_e": {"Rb": 0.89, "Cr": 1.77, "P": 3.42, "O": -1.51, "S": -0.97}, "charges_of_unlike_sites_e": {"O1": -1.6, "O2": -1.5, "O3": -1.47}, "mean_basin_volumes_Å3": {"Rb": 29.4, "Cr": 8.6, "P": 4.3, "O": 17.4, "S": 31.6}}, "ground_state": {"method": "r²SCAN", "program": "our DFT code", "energy_above_hull_meV_per_atom": 46, "magnetic_order": "ferromagnetic", "kind_of_order_is_decided_in_this_method": false}, "notes_on_the_results": {"notes": ["The basins leave out 7% of the cell, where the density is under 0.001 electrons per bohr³.", "The remaining notes are on the crystal's structure and ground state.", "The magnetic order is undecided, since the lowest states are too close to rank with confidence.", "The gap depends on the order: in r²SCAN and on the same k-points, another state, with opposed spins and no net moment, has a gap that is 0.06 eV wider.", "Without a U, the gap in r²SCAN of a compound with moments on an open d shell can be several times too narrow."]}, "run_times": {"this_property": ["Our DFT code, r²SCAN single point with Bader charges (11 atoms, 196 k-points, spin-polarised): 27 s on 16 vCPUs (Intel Xeon)."]}}